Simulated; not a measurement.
{"formula": "KLiFe2Cl8", "space_group": "C2/m", "property": "magnetic ground state among collinear orders", "method": {"name": "r²SCAN+U+rVV10 (U = 2.5 eV on Fe)", "program": "dft", "known_error": "On oxides and halides with a U in our tests, it told rightly whether a magnet has a net moment or is an antiferromagnet in 158 of 184, missed measured ordered moments by 0.3 μB on average, and gave an order to 10 of 11 that really have none. Its competing phases and elements may have used any of our builds. Put on one zero, their energies agreed within 0.13 meV per atom in nine of ten, but about one magnetic run in fifty ended in another state."}, "notes": ["The moments are spins alone, and a site's is that within a sphere whose radius is about 0.4 of its atom's shortest bond.", "A label such as Cl1 counts that element's sites, in the structure's order.", "In our tests on five chlorides and bromides, the gap in r²SCAN with a U was up to 1.5 eV too narrow."], "caution": "Some of these results are doubtful; see the notes after them.", "values": {"magnetic_order": "antiferromagnetic", "kind_of_order_is_decided_in_this_method": true, "net_moment_μB_per_formula_unit": 0.0, "site_moments_μB": {"Fe": [3.9, -3.9], "Cl1": [0.15, -0.15], "Cl2": [0.15, -0.15], "Cl3": [0.13, -0.13]}, "list_of_orders": [{"order": "the ground state's order (spins opposed in all of the Fe–Fe pairs at 4.65 Å, none at 5.22 Å and half at 5.73 Å)", "energy_meV_per_magnetic_atom": -3.2}, {"order": "spins opposed in all of the Fe–Fe pairs at 4.65 Å, all at 5.22 Å and half at 5.73 Å", "energy_meV_per_magnetic_atom": -2.8}, {"order": "spins opposed in none of the Fe–Fe pairs at 4.65 Å, none at 5.22 Å and half at 5.73 Å", "energy_meV_per_magnetic_atom": -2.4}, {"order": "spins opposed in none of the Fe–Fe pairs at 4.65 Å, all at 5.22 Å and half at 5.73 Å", "energy_meV_per_magnetic_atom": -2.1}, {"order": "parallel spins", "energy_meV_per_magnetic_atom": 0}]}, "structure": {"cell": {"a": 10.094, "b": 7.165, "c": 8.879, "beta": 97.8}, "sites": [["K", "2a", 0, 0, 0], ["Li", "2c", 0, 0, 0.5], ["Fe", "4i", 0.3923, 0, 0.7158], ["Cl", "4i", 0.2476, 0, 0.508], ["Cl", "4i", 0.3094, 0, 0.9327], ["Cl", "8j", -0.0221, 0.2489, 0.2868]], "relaxed_in": "r²SCAN+U+rVV10 (U = 2.5 eV on Fe)", "starting_structure": "a calculated one from the Alexandria database"}, "ground_state": {"method": "r²SCAN+U+rVV10", "program": "dft", "energy_above_hull_meV_per_atom": 29}, "notes_on_the_results": {"notes": ["By their coarse meshes of k-points, the list's energies can be several meV off.", "Spins are opposed in all of the Fe–Fe pairs at 4.65 Å and in none at 5.22 Å. The spins form (1 1 −1) layers 1.8 to 3.3 Å apart, two up and two down.", "This is the lowest state found from 18 collinear starts. The list's distances and energies, per Fe, are from rougher runs with fewer k-points, on the structure relaxed from parallel spins. With the full k-points, and relaxed only where that promised a gain, this state lies 3.2 meV per Fe below parallel spins. Relaxing this order promised next to no gain, so its structure is the one to which the parallel start relaxed. The list leaves out further states, from −1.3 up."]}}